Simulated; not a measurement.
{"formula": "Cs2CuVCl6", "space_group": "P-3m1", "property": "effective masses", "method": {"name": "r²SCAN+U+rVV10 without spin–orbit coupling or phonons, as the bare bands' conductivity masses, averaged over each edge's carriers at 300 K", "program": "The DFT code and BoltzTraP2 26.3.1"}, "notes": ["A carrier's mass is the harmonic mean over directions.", "The distance to the next band is the least at one k-point, among the states within 0.1 eV of the edge.", "A density-of-states mass is that of one band with both spins which would hold as many carriers.", "The moments are held in their order, which a real crystal may have lost at 300 K. Another order, even of nearly the same energy, can halve or double a heavy mass.", "These masses can depend strongly on the U, and with the same U two codes differed by a quarter in one of our tests. Real carriers in such a crystal may hop as small polarons, which are left out.", "The remaining notes are on the crystal's structure and ground state.", "In our tests on five chlorides and bromides, the gap in r²SCAN with a U was up to 1.5 eV too narrow.", "r²SCAN+U+rVV10 can choose the wrong magnetic order, or give one to a crystal that really has none."], "caution": "Some of these results are doubtful; see the notes after them.", "structure": {"cell": {"a": 7.165, "c": 5.854}, "sites": [["Cs", "2d", "1/3", "2/3", 0.2392], ["Cu", "1a", 0, 0, 0], ["V", "1b", 0, 0, 0.5], ["Cl", "6i", 0.1589, 0.8411, 0.7366]], "relaxed_in": "r²SCAN+U+rVV10 (U = 1 eV on V)", "starting_structure": "a calculated one, made by putting other elements into a structure from the Materials Project or the Crystallography Open Database and relaxing it with the learned potential PET-OMat"}, "values": {"electron_mass_mₑ": 2.5, "electron_masses_by_direction_mₑ": {"in the ab plane": 4.3, "along c": 1.3}, "electron_density_of_states_mass_mₑ": 1.3, "effective_density_of_conduction_states_at_300_K_per_cm3": 3.8e+19, "conduction_bottom_at": "A", "distance_to_the_next_conduction_band_of_its_spin_eV": 1.79, "distance_to_the_conduction_bottom_of_the_other_spin_eV": 1.46, "hole_mass_mₑ": 19, "hole_masses_by_direction_mₑ": {"in the ab plane": 20, "along c": 19}, "hole_density_of_states_mass_mₑ": 14, "effective_density_of_valence_states_at_300_K_per_cm3": 1.3e+21, "valence_top_at": "M", "distance_to_the_next_valence_band_of_its_spin_eV": 0.0, "distance_to_the_valence_top_of_the_other_spin_eV": 0.11}, "ground_state": {"method": "r²SCAN+U+rVV10", "program": "dft", "energy_above_hull_meV_per_atom": 0, "magnetic_order": "ferromagnetic", "kind_of_order_is_decided_in_this_method": false}, "notes_on_the_results": {"notes": ["The gap of these bands, 0.16 eV, is well under HSE06's, 1.72, but HSE06 can overstate the gaps of such compounds, so either may be the nearer.", "The real crystal may be a metal, without these band edges.", "The remaining notes are on the crystal's structure and ground state.", "The magnetic order is undecided, since the lowest states are too close to rank with confidence."], "on_the_method": {"known_error": "We have no test on magnets or on bands as narrow as its holes', whose masses depend strongly on the functional and the U, and whose real carriers often hop as small polarons."}}, "run_times": {"this_property": ["r²SCAN+U+rVV10 single point with band energies, 5 runs (10 atoms, 180 k-points, spin-polarised): from 5 s (bands at 11 k-points) to 37 s (bands at 320 k-points) on 16 vCPUs, summing to 2.1 min.", "BoltzTraP2, band interpolation and Boltzmann transport (10 atoms, 5 bands, 166 irreducible k-points): 3 s on 4 vCPUs (Intel Xeon).", "Together these used 34 vCPU-minutes."]}}